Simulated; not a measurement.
{"formula": "KFeRhSe3", "space_group": "P-1", "property": "effective masses", "method": {"name": "r²SCAN without spin–orbit coupling or phonons, as the bare bands' conductivity masses, averaged over each edge's carriers at 300 K", "program": "The DFT code and BoltzTraP2 26.3.1", "known_error": "We have no test on magnets, whose masses depend strongly on the functional."}, "notes": ["A carrier's mass is the harmonic mean over directions.", "The distance to the next band is the least at one k-point, among the states within 0.1 eV of the edge.", "The moments are held in their order, which a real crystal may have lost at 300 K. Another order, even of nearly the same energy, can halve or double a heavy mass.", "The remaining notes are on the crystal's structure and ground state.", "A non-collinear magnetic order, of which none was calculated, may be lower.", "r²SCAN's large moments can open a gap in a chalcogenide or pnictide of Fe, Co or Ni that is really a metal, as FeSe is, though a real gap may also be over twice as wide.", "r²SCAN can choose the wrong magnetic order, or give one to a crystal that really has none."], "caution": "Some of these results are doubtful; see the notes after them.", "values": {"electron_mass_mₑ": 1.7, "electron_masses_by_direction_mₑ": {"at 3° from [1−1−1]": 0.85, "at 24° from the normal to the bc plane": 1.8, "at 9° from [01−1]": 26}, "electron_density_of_states_mass_mₑ": 2.2, "effective_density_of_conduction_states_at_300_K_per_cm3": 8.3e+19, "distance_to_the_next_conduction_band_of_its_spin_eV": 0.18, "hole_mass_mₑ": 2.5, "hole_masses_by_direction_mₑ": {"at 13° from the normal to the ab plane": 1.2, "at 17° from [110]": 4.5, "at 32° from [1−10]": 7.0}, "hole_density_of_states_mass_mₑ": 4.1, "effective_density_of_valence_states_at_300_K_per_cm3": 2.1e+20, "distance_to_the_next_valence_band_of_its_spin_eV": 0.4}, "structure": {"cell": {"a": 3.821, "b": 8.394, "c": 9.502, "alpha": 112.98, "beta": 91.46, "gamma": 90.77}, "sites": [["K", "2i", 0.245, 0.2767, 0.2545], ["Fe", "2i", 0.2835, 0.4135, 0.9029], ["Rh", "2i", 0.2348, 0.8289, 0.3473], ["Se", "2i", 0.2207, 0.7354, 0.0507], ["Se", "2i", 0.2567, 0.9686, 0.6299], ["Se", "2i", 0.2669, 0.3702, 0.6389]], "relaxed_in": "r²SCAN", "starting_structure": "a calculated one from the Alexandria database"}, "ground_state": {"method": "r²SCAN", "program": "dft", "energy_above_hull_meV_per_atom": 17, "magnetic_order": "antiferromagnetic"}, "notes_on_the_results": {"notes": ["The gap of these bands, 0.41 eV, is well under HSE06's, 1.30, but HSE06 can overstate the gaps of such compounds, so either may be the nearer.", "The real crystal may be a metal, without these band edges.", "The magnetic cell is twice as large as the crystal's primitive cell. That folds the bands, so the next band can be the same one, brought from another wavevector.", "The remaining notes are on the crystal's structure and ground state.", "The crystal's relaxation began in space group P2_1/m with 12 atoms in the primitive cell, and didn't keep that symmetry.", "Against the structure on which the magnetic orders were first compared, the lowest one's relaxation strains the crystal by up to 2.0% and shifts atoms by up to 0.14 Å."]}, "run_times": {"this_property": ["r²SCAN single point with band energies, 6 runs (24 atoms, 72 k-points, spin-polarised): from 46 s (bands at 1 k-point) to 5.0 min (bands at 320 k-points) on 16 vCPUs, summing to 16 min.", "BoltzTraP2, band interpolation and Boltzmann transport (24 atoms, 14 bands, 561 irreducible k-points): 8 s on 4 vCPUs (Intel Xeon).", "Together these used 4.4 vCPU-hours."]}}